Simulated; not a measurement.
{"formula": "Yb3H8", "space_group": "P-31m", "property": "a calculation that gave no result", "of": {"calculation": "a calculation under pressure"}, "method": {"name": "a calculation under pressure, for the crystal as relaxed in r²SCAN", "program": "The DFT code for the ground state"}, "notes": ["The remaining notes are on the crystal's structure and ground state.", "The measured crystal that matches it was made under high pressure, and may be only metastable at normal pressure.", "r²SCAN binds trivalent Yb too weakly, by about 0.6 eV for each Yb atom beyond its usual error, and divalent YbCl₂ by 0.4, in our tests against measurement. It also puts Yb's filled 4f levels too high, which narrows the gap of a compound of divalent Yb or closes it.", "r²SCAN can give a metal moments that are too large, or that the real one lacks, and can choose the wrong order."], "caution": "The crystal's structure or ground state is in some doubt; see the notes after the results.", "structure": {"cell": {"a": 6.291, "c": 9.006}, "sites": [["Yb", "1a", 0, 0, 0], ["Yb", "2c", "1/3", "2/3", 0], ["Yb", "6k", 0.3178, 0, 0.3233], ["H", "2e", 0, 0, 0.3756], ["H", "4h", "1/3", "2/3", 0.2552], ["H", "6k", 0.2521, 0, 0.8169], ["H", "6k", 0.3488, 0, 0.5742], ["H", "6k", 0.3506, 0, 0.0794]], "relaxed_in": "r²SCAN", "starting_structure": "a measured one, of the deuterated compound, from the Crystallography Open Database"}, "ground_state": {"method": "r²SCAN", "program": "dft", "energy_above_hull_meV_per_atom": 22, "magnetic_order": "ferrimagnetic", "kind_of_order_is_decided_in_this_method": false}, "notes_on_the_results": {"notes": ["In a strained cell, the electrons did not reach self-consistency.", "The remaining notes are on the crystal's structure and ground state.", "The magnetic order is undecided, since the lowest states are too close to rank with confidence.", "In its magnetic order, a distortion shifts atoms by up to 0.01 Å, which is averaged out in the structure that is given."]}, "run_times": {"this_calculation": ["r²SCAN relaxation in a fixed cell, with its SCF unconverged, 5 runs (33 atoms, 320 k-points, spin-polarised): 13 to 32 min each on 16 vCPUs, summing to 1.7 h.", "r²SCAN relaxation in a fixed cell, with its SCF unconverged (33 atoms, 320 k-points, spin-polarised): 44 min on 32 vCPUs (AMD EPYC).", "Together these used 50 vCPU-hours."]}}